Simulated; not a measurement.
{"formula": "Si3N4", "space_group": "P31c", "property": "a dopant's or impurity's charge states, levels and formation energy", "of": {"defect": "Pd on Si's site", "site": ["Si", "6c", 0.082, 0.5124, 0]}, "series": ["Guests on Si's site in Si3N4 (P31c)", "Pd on Si's site in different crystals"], "results": {"r²SCAN": {"method": {"name": "r²SCAN supercell at one k-point, searched from several starting structures in PBEsol, corrected for its size, and set against HSE06's band edges, with the energies of the states that are stable or nearly so from a larger supercell of 168 atoms", "program": "VASP 6.6.1 for the supercells and the alignment of the band edges, and our DFT code for the host's permittivities, gap in HSE06 and competing phases, with our own scripts for the search, the relaxations and the size correction", "known_error": "As it's run here, against 33 measured levels of 4d and 5d metals on a site (21 in Si or Ge), this method was 0.18 eV off on average, or 14% of the gap (35% at worst), and mostly too high, where guessing mid-gap is 26% off. Any that it didn't find in the gap (5) count as at its edge. That passed our mark. The tests of the method as it's run here weren't blind: the calculation, and our rules for which values count, were refined after results on those cases had been seen, though nothing was fitted to them. Formation energies were checked only for 8 interstitial 3d metals in Si, and were 0.43 eV (16%) from measured ones on average, and mostly too low.", "formation_energies": "They are VASP's, all lowered by 0.04 eV, which is our DFT code's difference from it on single points at a charge of −1, each with its own elements. That is because VASP's PAW files here are lighter."}, "values": {"host_band_gap_in_HSE06_eV": 6.13, "stable_charges": [2, 1, 0, -1, -2, -3, -4], "further_charges_may_be_stable": true, "transition_levels": [{"charges": "+2/+1", "above_valence_band_eV": 0.24, "below_conduction_band_eV": 5.89}, {"charges": "+1/0", "above_valence_band_eV": 1.18, "below_conduction_band_eV": 4.96}, {"charges": "0/-1", "above_valence_band_eV": 2.22, "below_conduction_band_eV": 3.91}, {"charges": "-1/-2", "above_valence_band_eV": 3.48, "below_conduction_band_eV": 2.65}, {"charges": "-2/-3", "above_valence_band_eV": 4.54, "below_conduction_band_eV": 1.59}, {"charges": "-3/-4", "above_valence_band_eV": 4.7, "below_conduction_band_eV": 1.43}], "formation_energy_with_fermi_level_at_valence_band_top_eV": {"+2": 5.78, "+1": 6.02, "0": 7.2, "-1": 9.42, "-2": 12.9, "-3": 17.44, "-4": 22.14}, "formation_energy_with_fermi_level_in_mid_gap_eV": 6.35, "growth_for_these_energies": {"favours_the_defect": "most", "chemical_potentials_from_elements_at_0_K_eV": {"Pd": -0.28, "Si": -1.6}, "in_equilibrium_with": ["N₂ gas at 1000 K and 1 bar", "solid Pd₃Si from the Materials Project"]}, "unpaired_electrons": {"+2": 0, "+1": 1, "0": null, "-1": null, "-2": null, "-3": 1, "-4": 0}, "capture_of_a_carrier": {"charge_before": -2, "captures": "hole", "zero_phonon_line_eV": 3.48, "relaxation_energy_eV": 0.96, "mean_phonon_energy_meV": null, "huang_rhys_factor": null, "classical_barrier_to_nonradiative_capture_eV": null, "emission_peak_if_radiative_eV": 2.52, "emission_width_at_300_K_eV": null}}, "bader_charges": {"method": "Bader's partition of r²SCAN's density in our DFT code, on VASP's structures and spins, in units of e. They are usually much smaller than formal charges.", "by_the_cell's_charge": {"+2": {"guest": 1.23, "atom_that_it_replaces": 3.21, "nearest_neighbours": [{"element": "N", "count": 4, "mean_charge": -1.71, "in_the_perfect_crystal": -2.41}]}, "+1": {"guest": 1.16, "atom_that_it_replaces": 3.21, "nearest_neighbours": [{"element": "N", "count": 4, "mean_charge": -1.82, "in_the_perfect_crystal": -2.41}]}, "0": {"guest": 1.06, "atom_that_it_replaces": 3.21, "nearest_neighbours": [{"element": "N", "count": 4, "mean_charge": -1.95, "in_the_perfect_crystal": -2.41}]}, "−1": {"guest": 0.91, "atom_that_it_replaces": 3.21, "nearest_neighbours": [{"element": "N", "count": 5, "mean_charge": -2.11, "in_the_perfect_crystal": -2.41}]}, "−2": {"guest": 0.73, "atom_that_it_replaces": 3.21, "nearest_neighbours": [{"element": "N", "count": 4, "mean_charge": -2.17, "in_the_perfect_crystal": -2.41}]}, "−3": {"guest": 0.29, "atom_that_it_replaces": 3.21, "nearest_neighbours": [{"element": "Si", "count": 1, "mean_charge": 3.04, "in_the_perfect_crystal": 3.21}, {"element": "N", "count": 4, "mean_charge": -2.21, "in_the_perfect_crystal": -2.41}]}, "−4": {"guest": -0.15, "atom_that_it_replaces": 3.21, "nearest_neighbours": [{"element": "Si", "count": 2, "mean_charge": 3.06, "in_the_perfect_crystal": 3.21}, {"element": "N", "count": 4, "mean_charge": -2.26, "in_the_perfect_crystal": -2.41}]}}}, "second_code": {"method": "Our DFT code repeated the stable states in r²SCAN as single points on VASP's structures and spins, with its own PAW files and its own energies of the elements. It then searched each for a lower electronic state, with the spin free and the atoms held. The structures, the band edges, any change in a larger supercell and any hydrogen-like estimate are taken from the first calculation, so those aren't checked.", "levels_above_valence_band": {"(+2/+1)": {"VASP_eV": 0.24, "dft_eV": 0.25, "difference_as_percent_of_the_gap": 0.1}, "(+1/0)": {"VASP_eV": 1.18, "dft_eV": 1.17, "difference_as_percent_of_the_gap": -0.1}, "(0/−1)": {"VASP_eV": 2.22, "dft_eV": 2.2, "difference_as_percent_of_the_gap": -0.3}, "(−1/−2)": {"VASP_eV": 3.48, "dft_eV": 3.44, "difference_as_percent_of_the_gap": -0.6}, "(−2/−3)": {"VASP_eV": 4.54, "dft_eV": 4.53, "difference_as_percent_of_the_gap": -0.3}, "(−3/−4)": {"VASP_eV": 4.7, "dft_eV": 4.67, "difference_as_percent_of_the_gap": -0.6}}, "formation_energy_from_the_elements_in_mid_gap": {"VASP_eV": 7.71, "dft_eV": 7.67, "difference_as_percent": -0.5}, "search_by_charge": {"+2": "It found no state more than 0.05 eV lower.", "+1": "It found no state more than 0.05 eV lower.", "0": "It found no state more than 0.05 eV lower.", "−1": "It found no state more than 0.05 eV lower.", "−2": "It found no state more than 0.05 eV lower.", "−3": "It found no state more than 0.05 eV lower.", "−4": "It found no state more than 0.05 eV lower."}}, "g0w0": {"method": "Our DFT code ran G₀W₀ from r²SCAN, without spin–orbit coupling, on the host's own cell, with a k-mesh of 3×2×2, and on the defect's closed shells, with the supercell's 84 sites and one k-point. A closed shell's quasiparticle gives the level with the atoms held, and our own code corrects that for the cell's size, taking its charge as a point. VASP's energy of the relaxation that follows is added where an electron leaves, and subtracted where one arrives. A level that takes several electrons at once is the mean of its steps. These levels weren't converged in the cell's size or checked against measurements, and a d or f level can depend strongly on the functional from which G₀W₀ starts.", "host's_gap_eV": 6.94, "levels": {"(+2/+1)": {"r²SCAN's_level_as_percent_of_HSE06's_gap": 4, "G₀W₀'s_level_above_its_valence_band_eV": 0.21, "as_percent_of_its_gap": 3, "steps": [{"from_charge": 2, "to_charge": 1, "G₀W₀'s_level_with_the_atoms_held_eV": 0.62, "r²SCAN's_relaxation_energy_eV": 0.46, "change_in_a_larger_supercell_eV": 0.04}]}, "(−3/−4)": {"r²SCAN's_level_as_percent_of_HSE06's_gap": 77, "G₀W₀'s_level_above_its_valence_band_eV": 4.96, "as_percent_of_its_gap": 71, "steps": [{"from_charge": -4, "to_charge": -3, "G₀W₀'s_level_with_the_atoms_held_eV": 4.09, "r²SCAN's_relaxation_energy_eV": 0.95, "change_in_a_larger_supercell_eV": -0.08}]}}}}, "HSE06": {"method": {"name": "HSE06 supercell at one k-point, with the atoms relaxed from where r²SCAN left them after a search in PBEsol, and also from where the other hybrid did, and corrected for its size, with r²SCAN's changes of energy in a larger supercell of 168 atoms", "program": "Our DFT code, after the semilocal runs in VASP 6.6.1, with our own scripts for the search, the relaxations and the size correction", "known_error": "As it's run here, against 33 measured levels of 4d and 5d metals on a site (21 in Si or Ge), this method was 0.12 eV off on average, or 10% of the gap (32% at worst), and mostly too high, where guessing mid-gap is 26% off. Any that it didn't find in the gap (6) count as at its edge. That passed our mark. The tests of the method as it's run here weren't blind: the calculation, and our rules for which values count, were refined after results on those cases had been seen, though nothing was fitted to them."}, "values": {"host_band_gap_eV": 6.13, "stable_charges": [1, 0, -1, -2, -3, -4], "further_charges_may_be_stable": true, "transition_levels": [{"charges": "+1/0", "above_valence_band_eV": 0.8, "below_conduction_band_eV": 5.33}, {"charges": "0/-1", "above_valence_band_eV": 1.88, "below_conduction_band_eV": 4.25}, {"charges": "-1/-2", "above_valence_band_eV": 3.24, "below_conduction_band_eV": 2.9}, {"charges": "-2/-3", "above_valence_band_eV": 4.46, "below_conduction_band_eV": 1.68}, {"charges": "-3/-4", "above_valence_band_eV": 4.59, "below_conduction_band_eV": 1.54}], "capture_of_a_carrier": {"charge_before": -2, "captures": "hole", "zero_phonon_line_eV": 3.24, "relaxation_energy_eV": 1.01, "mean_phonon_energy_meV": null, "huang_rhys_factor": null, "classical_barrier_to_nonradiative_capture_eV": null, "emission_peak_if_radiative_eV": 2.23, "emission_width_at_300_K_eV": null}}}, "DD-RSH-CAM": {"method": {"name": "DD-RSH-CAM supercell at one k-point, with the atoms relaxed from where r²SCAN left them after a search in PBEsol, and also from where the other hybrid did, and from its own state with a further hole, and corrected for its size, with r²SCAN's changes of energy in a larger supercell of 168 atoms", "program": "Our DFT code, after the semilocal runs in VASP 6.6.1, with our own scripts for the search, the relaxations and the size correction", "known_error": "As it's run here, against 31 measured levels of 4d and 5d metals on a site (21 in Si or Ge), this method was 0.17 eV off on average, or 13% of the gap (32% at worst), and mostly too high, where guessing mid-gap is 25% off. Any that it didn't find in the gap (6) count as at its edge. That passed our mark. It gave no value for 2 more. The tests of the method as it's run here weren't blind: the calculation, and our rules for which values count, were refined after results on those cases had been seen, though nothing was fitted to them."}, "values": {"host_band_gap_eV": 7.26, "stable_charges": [2, 1, 0, -1, -2, -3, -4], "further_charges_may_be_stable": true, "transition_levels": [{"charges": "+2/+1", "above_valence_band_eV": 0.14, "below_conduction_band_eV": 7.12}, {"charges": "+1/0", "above_valence_band_eV": 1.14, "below_conduction_band_eV": 6.12}, {"charges": "0/-1", "above_valence_band_eV": 2.34, "below_conduction_band_eV": 4.92}, {"charges": "-1/-2", "above_valence_band_eV": 3.6, "below_conduction_band_eV": 3.66}, {"charges": "-2/-3", "above_valence_band_eV": 5.28, "below_conduction_band_eV": 1.98}, {"charges": "-3/-4", "above_valence_band_eV": 5.57, "below_conduction_band_eV": 1.69}], "capture_of_a_carrier": {"charge_before": -1, "captures": "electron", "zero_phonon_line_eV": 3.66, "relaxation_energy_eV": 0.82, "mean_phonon_energy_meV": 95, "huang_rhys_factor": null, "classical_barrier_to_nonradiative_capture_eV": 2.44, "emission_peak_if_radiative_eV": 2.84, "emission_width_at_300_K_eV": 0.68}}}}, "agreement": "The functionals r²SCAN, HSE06 and DD-RSH-CAM agree that this defect can turn positive (a donor level) or negative (an acceptor level), but not on its charges: in r²SCAN and DD-RSH-CAM it is stable at a charge of +2, +1, 0, −1, −2, −3 and −4; in HSE06 at +1, 0, −1, −2, −3 and −4. A level counts here however deep it is, and needn't dope the crystal. Further charges may be stable in each. Of the levels that can be compared, (−1/−2) differs most: r²SCAN, HSE06 and DD-RSH-CAM put it 57%, 53% and 50% of the way up their gaps, and differ by 7% of the gap. These results aren't independent: the hybrids start from r²SCAN's structures and spins, from each other's, or from their own with a further hole, and try no other charge, and r²SCAN takes HSE06's band edges. At a charge of −1 and −3 the two hybrids ended in different structures. Each tried the other's only where its notes say so, and no value of r²SCAN's comes from either. At a charge of −1 their spins differ, with a net moment of 1 μB in r²SCAN, 1 μB in HSE06 and 3 μB in DD-RSH-CAM.", "formation_energy_from_the_elements_in_mid_gap": {"about": "The guest comes from its element at 0 K, and any atom that it replaces returns to its own, so no compound limits their chemical potentials. The Fermi level is in the middle of HSE06's gap, and each method has its own lowest charge there. The elements have r²SCAN's structures and magnetic orders in each method, but for weak moments and moves worth under 0.05 eV, and any change that r²SCAN found in a larger supercell is added in each, unless the notes on HSE06 say otherwise. Unless it's noted otherwise, the r²SCAN and rev-vdW-DF2 values are VASP's, shifted by our DFT code's difference from it on single points in r²SCAN. The HSE06 value comes from the same code and supercells as its levels, with no dispersion forces. The rev-vdW-DF2 value comes from single points in VASP on r²SCAN's structures and spins, at each charge within 0.5 eV of the lowest in r²SCAN. HSE06's and rev-vdW-DF2's formation energies haven't been checked against measurements. HSE06's value rests on elemental Pd, and a hybrid is poorly suited to a metal with partly filled d bands.", "r²SCAN": {"program": "VASP, shifted towards our DFT code", "charge": -1, "energy_eV": 7.67}, "HSE06": {"program": "our DFT code", "charge": -1, "energy_eV": 7.48, "by_charge_with_fermi_level_at_valence_band_top_eV": {"+1": 7.86, "0": 8.67, "−1": 10.55, "−2": 13.79, "−3": 18.24, "−4": 22.84}}, "rev-vdW-DF2": {"program": "VASP, shifted towards our DFT code", "charge": -1, "energy_eV": 7.38}, "agreement": {"on_the_sign": "they agree", "spread_eV": 0.29, "spread_as_percent_of_the_mean_size": 4}}, "explaining_quantities": {"about": "These are for the first supercell, and the charges that came out stable, except those whose energy is only an estimate. Each functional relaxes from the last one's structure, and stops once it's predicted to gain under 8 meV more (16 in r²SCAN, after its first step), so distances may be a few hundredths of an Å off its own minimum, or still the last one's. One k-point can split bonds that should be equal, by as much as 6% for a soft centre in a narrow gap, and so a splitting of that size doesn't show a real distortion. A guest's move off its site may be false too. Orbitals are Kohn–Sham ones at the supercell's one k-point, which misses the band edges, and count from that functional's own valence-band top with no correction for the cell's charge, so they aren't transition levels. The nearest atoms needn't all be bonded.", "host_band_edges_on_r²SCAN's_structure_with_the_mean_potentials_aligned": {"r²SCAN": {"valence_band_top_eV": 0.0, "conduction_band_bottom_eV": 5.33}, "HSE06": {"valence_band_top_eV": -0.71, "conduction_band_bottom_eV": 5.42}}, "host_static_permittivity_in_r²SCAN_principal_values": [7.6, 7.8, 7.8], "r²SCAN": {"moments_and_shares": "within VASP's atomic spheres", "nearest_atoms_of_the_replaced_atom_Å": {"N": [1.73, 1.74, 1.74, 1.75]}, "by_charge": {"+2": {"nearest_atoms_Å": {"N": [1.86, 1.91, 1.93, 2.02]}, "guest_off_its_site_Å": 0.3, "largest_move_of_a_host_atom_Å": 0.25, "the_cell's_moment_μB": 0, "highest_filled_orbital": {"eV": -0.21, "percent_on_the_guest": 2}, "lowest_empty_orbital": {"eV": 0.18, "percent_on_the_guest": 42}}, "+1": {"nearest_atoms_Å": {"N": [1.87, 1.95, 1.98, 2.03]}, "guest_off_its_site_Å": 0.32, "largest_move_of_a_host_atom_Å": 0.32, "the_cell's_moment_μB": 1, "moment_on_the_guest_μB": 0.36, "highest_filled_orbital": {"eV": 0.05, "percent_on_the_guest": 37}, "lowest_empty_orbital": {"eV": 0.72, "percent_on_the_guest": 46}}, "0": {"is_settled": false, "nearest_atoms_Å": {"N": [1.92, 1.99, 2.03, 2.04, 2.35]}, "guest_off_its_site_Å": 0.3, "largest_move_of_a_host_atom_Å": 0.36, "the_cell's_moment_μB": 2, "moment_on_the_guest_μB": 0.84, "highest_filled_orbital": {"eV": 0.67, "percent_on_the_guest": 44}, "lowest_empty_orbital": {"eV": 1.36, "percent_on_the_guest": 54}}, "-1": {"is_settled": false, "nearest_atoms_Å": {"N": [1.98, 2.04, 2.05, 2.09, 2.3]}, "guest_off_its_site_Å": 0.36, "largest_move_of_a_host_atom_Å": 0.5, "the_cell's_moment_μB": 1, "moment_on_the_guest_μB": 0.5, "highest_filled_orbital": {"eV": 1.25, "percent_on_the_guest": 53}, "lowest_empty_orbital": {"eV": 2.19, "percent_on_the_guest": 60}}, "-2": {"is_settled": false, "nearest_atoms_Å": {"N": [2.04, 2.05, 2.08, 2.15]}, "guest_off_its_site_Å": 0.35, "largest_move_of_a_host_atom_Å": 0.63, "the_cell's_moment_μB": 2, "moment_on_the_guest_μB": 1.13, "highest_filled_orbital": {"eV": 1.75, "percent_on_the_guest": 54}, "lowest_empty_orbital": {"eV": 2.78, "percent_on_the_guest": 70}}, "-3": {"nearest_atoms_Å": {"N": [2.05, 2.09, 2.17, 2.26], "Si": [2.4]}, "guest_off_its_site_Å": 0.55, "largest_move_of_a_host_atom_Å": 1.0, "the_cell's_moment_μB": 1, "moment_on_the_guest_μB": 0.56, "highest_filled_orbital": {"eV": 1.74, "percent_on_the_guest": 59}, "lowest_empty_orbital": {"eV": 2.81, "percent_on_the_guest": 66}}, "-4": {"nearest_atoms_Å": {"N": [2.06, 2.21, 2.25, 2.36], "Si": [2.3, 2.39]}, "guest_off_its_site_Å": 0.74, "largest_move_of_a_host_atom_Å": 1.16, "the_cell's_moment_μB": 0, "highest_filled_orbital": {"eV": 2.21, "percent_on_the_guest": 56}, "lowest_empty_orbital": {"eV": 5.32, "percent_on_the_guest": 40}}}}, "HSE06": {"moments_and_shares": "Hirshfeld's and Voronoi's, in our DFT code", "nearest_atoms_of_the_replaced_atom_Å": {"N": [1.73, 1.74, 1.74, 1.75]}, "by_charge": {"+1": {"nearest_atoms_Å": {"N": [1.84, 1.93, 1.94, 2.01]}, "guest_off_its_site_Å": 0.33, "largest_move_of_a_host_atom_Å": 0.29, "the_cell's_moment_μB": 1, "moment_on_the_guest_μB": 0.34, "highest_filled_orbital": {"eV": -0.06, "percent_on_the_guest": 17}, "lowest_empty_orbital": {"eV": 1.58, "percent_on_the_guest": 32}}, "0": {"nearest_atoms_Å": {"N": [1.89, 1.97, 2.01, 2.02, 2.31]}, "guest_off_its_site_Å": 0.31, "largest_move_of_a_host_atom_Å": 0.33, "the_cell's_moment_μB": 2, "moment_on_the_guest_μB": 0.85, "highest_filled_orbital": {"eV": 0.54, "percent_on_the_guest": 28}, "lowest_empty_orbital": {"eV": 2.32, "percent_on_the_guest": 39}}, "-1": {"nearest_atoms_Å": {"N": [1.95, 2.03, 2.03, 2.08, 2.27]}, "guest_off_its_site_Å": 0.36, "largest_move_of_a_host_atom_Å": 0.47, "the_cell's_moment_μB": 1, "moment_on_the_guest_μB": 0.52, "highest_filled_orbital": {"eV": 1.12, "percent_on_the_guest": 32}, "lowest_empty_orbital": {"eV": 3.24, "percent_on_the_guest": 47}}, "-2": {"nearest_atoms_Å": {"N": [2.04, 2.04, 2.06, 2.1]}, "guest_off_its_site_Å": 0.29, "largest_move_of_a_host_atom_Å": 0.58, "the_cell's_moment_μB": 2, "moment_on_the_guest_μB": 1.22, "highest_filled_orbital": {"eV": 1.67, "percent_on_the_guest": 38}, "lowest_empty_orbital": {"eV": 3.94, "percent_on_the_guest": 56}}, "-3": {"nearest_atoms_Å": {"N": [2.02, 2.1, 2.14, 2.23], "Si": [2.45]}, "guest_off_its_site_Å": 0.51, "largest_move_of_a_host_atom_Å": 0.95, "the_cell's_moment_μB": 1, "moment_on_the_guest_μB": 0.63, "highest_filled_orbital": {"eV": 1.85, "percent_on_the_guest": 43}, "lowest_empty_orbital": {"eV": 4.22, "percent_on_the_guest": 56}}, "-4": {"nearest_atoms_Å": {"N": [2.06, 2.07, 2.28, 2.45], "Si": [2.23]}, "guest_off_its_site_Å": 0.69, "largest_move_of_a_host_atom_Å": 1.06, "the_cell's_moment_μB": 0, "highest_filled_orbital": {"eV": 2.41, "percent_on_the_guest": 49}, "lowest_empty_orbital": {"eV": 6.42, "percent_on_the_guest": 9}}}}, "DD-RSH-CAM": {"moments_and_shares": "Hirshfeld's and Voronoi's, in our DFT code", "nearest_atoms_of_the_replaced_atom_Å": {"N": [1.73, 1.74, 1.74, 1.75]}, "by_charge": {"+2": {"nearest_atoms_Å": {"N": [1.81, 1.85, 1.89, 1.99]}, "guest_off_its_site_Å": 0.31, "largest_move_of_a_host_atom_Å": 0.26, "the_cell's_moment_μB": 0, "highest_filled_orbital": {"eV": -0.21, "percent_on_the_guest": 0}, "lowest_empty_orbital": {"eV": 1.98, "percent_on_the_guest": 30}}, "+1": {"nearest_atoms_Å": {"N": [1.84, 1.92, 1.94, 2.01]}, "guest_off_its_site_Å": 0.33, "largest_move_of_a_host_atom_Å": 0.28, "the_cell's_moment_μB": 1, "moment_on_the_guest_μB": 0.33, "highest_filled_orbital": {"eV": -0.13, "percent_on_the_guest": 3}, "lowest_empty_orbital": {"eV": 2.67, "percent_on_the_guest": 32}}, "0": {"nearest_atoms_Å": {"N": [1.88, 1.98, 2.0, 2.02, 2.32]}, "guest_off_its_site_Å": 0.3, "largest_move_of_a_host_atom_Å": 0.32, "the_cell's_moment_μB": 2, "moment_on_the_guest_μB": 0.89, "highest_filled_orbital": {"eV": 0.29, "percent_on_the_guest": 22}, "lowest_empty_orbital": {"eV": 3.52, "percent_on_the_guest": 40}}, "-1": {"nearest_atoms_Å": {"N": [1.97, 1.98, 2.0, 2.06]}, "guest_off_its_site_Å": 0.16, "largest_move_of_a_host_atom_Å": 0.33, "the_cell's_moment_μB": 3, "moment_on_the_guest_μB": 1.63, "highest_filled_orbital": {"eV": 0.84, "percent_on_the_guest": 24}, "lowest_empty_orbital": {"eV": 4.46, "percent_on_the_guest": 50}}, "-2": {"nearest_atoms_Å": {"N": [2.04, 2.06, 2.06, 2.08]}, "guest_off_its_site_Å": 0.24, "largest_move_of_a_host_atom_Å": 0.56, "the_cell's_moment_μB": 2, "moment_on_the_guest_μB": 1.33, "highest_filled_orbital": {"eV": 1.47, "percent_on_the_guest": 36}, "lowest_empty_orbital": {"eV": 5.48, "percent_on_the_guest": 59}}, "-3": {"nearest_atoms_Å": {"N": [2.05, 2.09, 2.2, 2.21]}, "guest_off_its_site_Å": 0.38, "largest_move_of_a_host_atom_Å": 0.55, "the_cell's_moment_μB": 1, "moment_on_the_guest_μB": 0.78, "highest_filled_orbital": {"eV": 2.62, "percent_on_the_guest": 54}, "lowest_empty_orbital": {"eV": 6.8, "percent_on_the_guest": 61}}, "-4": {"nearest_atoms_Å": {"N": [2.06, 2.06, 2.3, 2.48], "Si": [2.2]}, "guest_off_its_site_Å": 0.72, "largest_move_of_a_host_atom_Å": 1.06, "the_cell's_moment_μB": 0, "highest_filled_orbital": {"eV": 2.41, "percent_on_the_guest": 44}, "lowest_empty_orbital": {"eV": 7.56, "percent_on_the_guest": 7}}}}}, "structure": {"host": {"relaxed_in": "r²SCAN", "relaxed_by": "our DFT code", "cell": {"a": 7.753, "c": 5.62}, "sites": [["Si", "6c", 0.082, 0.5124, 0], ["Si", "6c", 0.0863, 0.8328, 0.2922], ["N", "2a", 0, 0, 0.2929], ["N", "2b", "1/3", "2/3", 0.9444], ["N", "6c", 0.0034, 0.6852, 0.0387], ["N", "6c", 0.0456, 0.3902, 0.2727]], "starting_structure": "a calculated one from the Materials Project"}, "defect_in_r²SCAN": {"supercell_vectors_Å": [[3.876, -6.714, 5.62], [-7.753, 0.0, 5.62], [-3.876, -6.714, -5.62]], "the_16_nearest_atoms_from_the_guest_by_charge_Å": {"+2": [["N", 1.25, 1.35, -0.31], ["N", -0.07, -0.76, 1.75], ["N", -0.67, -1.13, -1.4], ["N", -1.51, 1.32, 0.23], ["N", 2.07, -1.09, 0.19], ["Si", 1.42, -1.67, 1.74], ["Si", 2.76, 0.54, 0.04], ["Si", -0.55, -2.85, -1.16], ["Si", 0.84, 3.02, 0.06], ["Si", -1.28, -0.42, -2.88], ["Si", -1.46, 2.27, 1.69], ["Si", -2.47, 1.68, -1.17], ["Si", -1.3, -0.41, 2.93], ["N", -1.57, 1.25, -2.58], ["Si", 2.36, -2.2, -1.18], ["N", 0.05, 3.1, 1.58]], "+1": [["N", 1.24, 1.36, -0.34], ["N", -0.77, -1.2, -1.33], ["N", -0.17, -0.92, 1.74], ["N", -1.52, 1.32, 0.24], ["N", 2.05, -1.12, 0.22], ["Si", 2.72, 0.53, 0.05], ["Si", 1.35, -1.71, 1.75], ["Si", 0.83, 2.99, 0.08], ["Si", -1.3, -0.47, -2.82], ["Si", -0.6, -2.88, -1.11], ["Si", -1.49, 2.24, 1.69], ["Si", -2.49, 1.65, -1.13], ["N", -1.6, 1.21, -2.55], ["Si", -1.32, -0.47, 2.93], ["Si", 2.32, -2.23, -1.14], ["N", 0.03, 3.08, 1.6]], "0, not settled": [["N", 1.26, 1.36, -0.5], ["N", -0.15, -0.92, 1.76], ["N", -1.54, 1.32, 0.2], ["N", -0.68, -1.21, -1.49], ["N", 2.06, -1.12, 0.17], ["Si", 2.69, 0.53, -0.03], ["Si", 1.35, -1.7, 1.71], ["Si", 0.85, 2.94, 0.01], ["Si", -1.48, 2.23, 1.63], ["Si", -0.6, -2.86, -1.21], ["Si", -1.28, -0.49, -2.89], ["Si", -2.47, 1.64, -1.18], ["Si", -1.3, -0.47, 2.89], ["N", -1.61, 1.2, -2.62], ["Si", 2.32, -2.22, -1.19], ["N", 0.04, 3.07, 1.53]], "-1, not settled": [["N", 1.22, 1.36, -0.76], ["N", -0.29, -1.12, 1.68], ["N", -1.59, 1.3, 0.12], ["N", -0.71, -1.23, -1.54], ["N", 2.0, -1.14, 0.1], ["Si", 2.6, 0.54, -0.15], ["Si", 1.26, -1.74, 1.63], ["Si", 0.81, 2.88, -0.13], ["Si", -1.52, 2.2, 1.54], ["Si", -1.35, -0.53, 2.8], ["Si", -0.66, -2.86, -1.29], ["Si", -2.51, 1.61, -1.25], ["Si", -1.3, -0.52, -2.93], ["N", 0.0, 3.03, 1.43], ["N", -1.66, 1.17, -2.7], ["Si", 2.25, -2.24, -1.26]], "-2, not settled": [["N", 0.16, -1.21, -1.63], ["N", -1.24, 1.58, 0.41], ["N", 0.5, -0.64, 1.92], ["N", 1.67, 1.33, -0.26], ["Si", -0.7, -0.37, -2.78], ["Si", -1.99, 1.82, -1.04], ["Si", -0.02, -2.77, -1.16], ["Si", 1.9, -1.52, 1.79], ["N", -1.11, 1.33, -2.48], ["N", 2.81, -1.11, 0.36], ["Si", -0.7, -0.29, 2.99], ["Si", -1.0, 2.42, 1.8], ["Si", 3.12, 0.59, 0.11], ["Si", 1.35, 2.92, 0.13], ["N", -0.85, -3.25, 0.31], ["N", -2.27, -0.96, 2.63]], "-3": [["N", -1.21, 1.63, -0.3], ["N", 0.2, -1.56, 1.38], ["N", 1.55, 1.29, -0.83], ["N", -0.08, -1.1, -1.97], ["Si", -0.77, -0.38, 2.24], ["Si", 1.87, -1.69, 1.16], ["Si", -1.06, 2.37, 1.16], ["N", 2.76, -1.14, -0.24], ["Si", 3.02, 0.57, -0.49], ["N", -1.2, 1.35, 2.55], ["Si", 1.24, 2.89, -0.48], ["Si", -2.04, 1.81, -1.69], ["Si", -0.13, -2.72, -1.74], ["N", -2.39, -1.03, 2.03], ["Si", -0.76, -0.4, -3.29], ["N", 0.45, 3.22, 1.05]], "-4": [["N", -0.08, -1.6, 1.3], ["N", -1.44, 1.61, -0.46], ["N", 1.4, 1.38, -1.09], ["Si", -1.0, -0.32, 2.05], ["N", -0.32, -1.0, -2.12], ["Si", 1.6, -1.52, 0.92], ["Si", -1.27, 2.42, 0.95], ["N", 2.67, -1.09, -0.45], ["Si", 2.83, 0.64, -0.7], ["N", -1.42, 1.42, 2.36], ["Si", 1.06, 2.95, -0.7], ["Si", -0.34, -2.62, -1.93], ["N", -2.62, -0.97, 1.86], ["N", 0.25, 3.28, 0.84], ["Si", -2.24, 1.86, -1.85], ["N", -1.16, -3.26, -0.54]]}}}, "notes": {"on all the methods": ["Charges from +2 to −4 were calculated, in a supercell of 84 atoms whose images lie 9.6 Å apart. There, at one mean-value k-point, away from Γ, VASP relaxed 170 defect structures with PBEsol, and then, with r²SCAN, the best at each charge that the defect held. A relaxation stops, often at its first step in the second functional, once it is predicted to gain under 4 meV more in the first or 8 meV in the second (16 after its first step), and that gain is counted. One that runs out of steps may have up to 50 meV left. The size correction (after Kumagai and Oba) uses a static permittivity of 7.6 to 7.8 by axis. Of the structures in PBEsol, 60 began from random distortions on the reported site, at charges of +2, +1, 0, −1, −2, −3 and −4. Where PBEsol left other forms near the best there, the lowest few were relaxed in r²SCAN too. Last, eleven in PBEsol began from the best structure of a nearby charge. That stage found no clearly lower state that is counted. Since the first supercell's size can decide between close structures, one more of them, at a charge of −3, was relaxed in r²SCAN in a larger one too. No clearly lower state came of that. Each of two sites of Si had its own search through the charges. The numbers here are for the site Si1, on which the defect costs least in r²SCAN, to within 0.05 eV, at a charge of 0.", "The levels on the other site are only for information, and are from r²SCAN's energies in the first supercell, counted from HSE06's valence-band top. On Si2 it costs 0.29 eV more in mid-gap, and has (+2/+1) at 0.09 eV; (+1/0) at 0.92 eV; (0/−1) at 1.90 eV; (−1/−2) at 3.28 eV; (−2/−3) at 4.24 eV; (−3/−4) at 4.83 eV.", "Only the nearest neighbours are listed, so longer bonds may be left out.", "An element's sites are numbered in the order in which the structure lists them.", "Every value leaves out spin–orbit coupling, which in r²SCAN hardly changes the host's gap.", "The host was relaxed with its symmetry kept. On a coarser k-mesh that both codes took, VASP's gap with the supercell's PAW files differs from our DFT code's in HSE06 by +0.006 eV (+0.1%), and in DD-RSH-CAM by +0.043 eV (+0.6%). The conduction-band bottom is set by our DFT code's gap, so depths below it from VASP's cells would change by as much against VASP's own.", "DD-RSH-CAM's share of exact exchange comes from the electronic permittivity in r²SCAN, and wasn't made self-consistent. Fitted to the screening in the random-phase approximation on r²SCAN's bands, its inverse range is 1.46 Å⁻¹.", "The search can still miss a lower structure. In 91 settled defects of a random sample, twelve further random starting structures at each charge that they held lowered the least energy at some Fermi level by over 0.1 eV in 11, in r²SCAN's first supercell. The median of those falls was 0.4 eV (17% of the gap), and the largest 1.9 eV. Counting unstable charges too, 27 of 424 states fell by over 0.1 eV. This record's values include no such further random structures.", "To scale any error here, 0.1 eV is 1.6% of this crystal's gap in HSE06. The tests and other runs of ours that the methods' notes cite mostly used earlier builds of the programs."], "on r²SCAN": ["Aligned by the mean electrostatic potential, HSE06's valence-band top lies 0.71 eV below r²SCAN's, and its conduction-band bottom 0.09 eV above r²SCAN's, whose gap is 5.33 eV with the supercell's settings. Unless it is said below, a deep level stays put while those edges move, so its depth changes by that edge's shift.", "With r²SCAN, VASP also relaxed the states that are stable or nearly so in a larger supercell, of 168 atoms whose images lie 13.4 Å apart, and corrected them likewise. That changed their energies by −0.08 eV at +2, −0.03 eV at +1, −0.04 eV at 0, −0.05 eV at −1, −0.07 eV at −2, +0.02 eV at −3 and −0.05 eV at −4. The results include those changes, while the structures and the relaxation that follows a capture are the first cell's. Any other charge takes the change of the nearest one that was repeated. Counting from the valence-band top, the first cell alone gave (+2/+1) at 0.20 eV; (+1/0) at 1.18 eV; (0/−1) at 2.24 eV; (−1/−2) at 3.49 eV; (−2/−3) at 4.45 eV; (−3/−4) at 4.78 eV.", "At a charge of −2, with two unpaired electrons and 67% of the atoms' spin on one Pd, it has 4 N at 2.04 to 2.15 Å, where Si had 4 N at 1.74 Å, and lies 0.4 Å off the site. At a charge of −3, with one unpaired electron and 64% of the atoms' spin on one Pd, it has 4 N at 2.05 to 2.26 Å and 1 Si at 2.40 Å, where Si had 4 N at 1.74 Å, and lies 0.5 Å off the site, and one N atom has moved 1.0 Å away from the defect's site. At a charge of −1, with one unpaired electron and 59% of the atoms' spin on one Pd, it has 5 N at 1.98 to 2.30 Å, where Si had 4 N at 1.74 Å, and lies 0.4 Å off the site. At a charge of 0, with two unpaired electrons and 51% of the atoms' spin on one Pd, it has 4 N at 1.92 to 2.04 Å, where Si had 4 N at 1.74 Å, and lies 0.3 Å off the site. At a charge of −4, it has 4 N at 2.06 to 2.36 Å and 2 Si at 2.30 to 2.39 Å, where Si had 4 N at 1.74 Å, and lies 0.7 Å off the site, and one N atom has moved 1.2 Å away from the defect's site.", "At a charge of −2 the defect can capture a hole from the valence-band top, which frees 3.48 eV. The atoms then move, by 7.4 amu^½ Å in mass-weighted distance, and give 0.96 eV to phonons, so the emission peaks at 2.52 eV. Of that relaxation, 0.22 eV is the correction for the cell's size, mostly for the ions' polarisation beyond it. The motion and its forces are only those within the cell. Any error in HSE06's gap passes into these energies. So this capture's relaxation probably includes a step from one well to another, which one pair of parabolas doesn't describe, and no phonon energy, Huang–Rhys factor, barrier or width is given. This isn't the light of a transition within Pd's own d or f shells, which wasn't calculated. The hole is taken from its band's edge, though by this method it first traps itself in this crystal, by perhaps 0.29 eV, which would lower the zero-phonon line by as much. In our tests of an earlier version of this method in GaN, emission peaks were 0.15 to 0.9 eV too low, or 4 to 26% of its gap.", "Where Pd has a partly filled d or f shell, its levels are less sure, since r²SCAN misplaces such a shell. The spin isn't settled, since in the first supercell, with no unpaired electrons the charge of 0 lies only about 0.05 eV higher than with two; and with three unpaired electrons the charge of −1 lies only about 0.12 eV higher than with one; and with no unpaired electrons the charge of −2 lies only about 0.05 eV higher than with two. That near the valence-band top, and at so high a charge, (+2/+1) may not lie in the gap at all, given the error of the correction for the cell's size. The search stops at a charge of −4, though the defect may have room for more electrons. So a level may be missing, and the formation energy too high where the Fermi level is high.", "N₂ is taken as no richer than at 1000 K and 1 bar, and all else is at 0 K. With the Fermi level less than 0.60 eV below the conduction-band bottom its energy is below zero, so it would form until it had pushed the Fermi level back.", "The size correction reaches 3.7 eV in the first supercell, so the energy at a charge of −3 and −4 is less sure. The level (+2/+1) lies inside r²SCAN's own valence band, and would leave the gap if it moved with that edge to HSE06's. By this method, the last hole at a charge of +2 is bound hardly more deeply, if at all, than one that traps itself in the perfect crystal, which gains perhaps 0.29 eV with its self-interaction avoided. So it may belong or pass to the host, and that charge may not be stable. The charge −3 is stable by only 0.08 eV, which is within this method's error, so it may not be stable at all. Its structure at a charge of +2 and +1 isn't described here, and may differ by bonds that are broken or made. HSE06 often makes so wide a gap too narrow, by a few tenths of an eV or, in the widest, by over 2 eV, so levels may lie further from one edge or both than is given, and one just inside the true gap may be missed. The edges' error also passes into the formation energies of charged states, and of those with a shallow or localised carrier.", "The chemical potentials rest on energies at 0 K in r²SCAN, by our DFT code, of the elements, the host and any competing phases, each relaxed within its symmetry and searched for lower magnetic states in small cells. Those phases were picked from lists of known and predicted crystals by earlier calculations and learned potentials' estimates, so one may have been missed. Unmeasured cells that seem to be only the host with a little of the guest weren't counted."], "on HSE06": ["Our DFT code then relaxed the perfect cell and 13 of the defect's structures in HSE06, on the same lattice. The perfect cell's atoms moved by up to 0.01 Å, which gained 0.01 eV, and the defect's structures were given the same moves beforehand. The valence-band top and the gap of 6.13 eV are HSE06's by our DFT code for the crystal's own cell, whose atoms were relaxed likewise, but on a k-mesh and with its symmetry kept. That hardly changed the gap.", "At each structure's end our DFT code searched for a lower electronic state, with the net spin free. The atoms were held in that search, so it can miss a state that is lower only once they have moved. For the states that count it found none more than 0.03 eV lower.", "At a charge of −1 the defect was also relaxed from the structure and spin that it first had in DD-RSH-CAM, which gave no clearly lower state that it holds tightly. At a charge of −3 the defect was also relaxed from the structure and spin that it first had in DD-RSH-CAM, which gave no clearly lower state that it holds tightly. At a charge of −4 the defect was also relaxed from the structure and spin that it first had in DD-RSH-CAM, which gave the state that counts, whose gain on relaxing is from there.", "With r²SCAN, VASP also relaxed the states that are stable or nearly so in a larger supercell, of 168 atoms whose images lie 13.4 Å apart, and corrected them likewise. That changed their energies by −0.08 eV at +2, −0.03 eV at +1, −0.04 eV at 0, −0.05 eV at −1, −0.07 eV at −2, +0.02 eV at −3 and −0.05 eV at −4. HSE06 wasn't run in that cell, and its energies at those charges are given the same changes. Any other charge takes the change of the nearest one that was repeated.", "As the Fermi level rises through the gap, the defect's charge goes from +1 to 0, then −1, then −2, then −3, then −4. (+1/0) lies 0.80 eV above the valence-band top and 5.33 eV below the conduction-band bottom. (0/−1) lies 1.88 eV above the valence-band top and 4.25 eV below the conduction-band bottom. (−1/−2) lies 3.24 eV above the valence-band top and 2.90 eV below the conduction-band bottom. (−2/−3) lies 4.46 eV above the valence-band top and 1.68 eV below the conduction-band bottom. (−3/−4) lies 4.59 eV above the valence-band top and 1.54 eV below the conduction-band bottom.", "Counting from the valence-band top, the study from r²SCAN's energies, in the same gap, has (+2/+1) at 0.24 eV; (+1/0) at 1.18 eV; (0/−1) at 2.22 eV; (−1/−2) at 3.48 eV; (−2/−3) at 4.54 eV; (−3/−4) at 4.70 eV.", "At a charge of −2, with two unpaired electrons and 61% of the atoms' spin on one Pd, it has 4 N at 2.04 to 2.10 Å, where Si had 4 N at 1.74 Å, and lies 0.3 Å off the site. At a charge of −1, with one unpaired electron and 52% of the atoms' spin on one Pd, it has 5 N at 1.95 to 2.27 Å, where Si had 4 N at 1.74 Å, and lies 0.4 Å off the site. At a charge of −3, with one unpaired electron and 63% of the atoms' spin on one Pd, it has 4 N at 2.02 to 2.23 Å and 1 Si at 2.45 Å, where Si had 4 N at 1.74 Å, and lies 0.5 Å off the site, and one N atom has moved 1.0 Å away from the defect's site. At a charge of 0, with two unpaired electrons and 43% of the atoms' spin on one Pd, it has 4 N at 1.89 to 2.02 Å, where Si had 4 N at 1.74 Å, and lies 0.3 Å off the site. At a charge of −4, it has 4 N at 2.06 to 2.45 Å and 1 Si at 2.23 Å, where Si had 4 N at 1.74 Å, and lies 0.7 Å off the site, and one N atom has moved 1.1 Å away from the defect's site.", "The defect's own relaxation in HSE06 gained 0.07 eV at +2, 0.04 eV at +1, 0.03 eV at 0, 0.02 eV at −1, 0.03 eV at −2, 0.05 eV at −3 and 0.02 eV at −4.", "At a charge of −2 the defect can capture a hole from the valence-band top, which frees 3.24 eV. The atoms then move, by 6.8 amu^½ Å in mass-weighted distance, and give 1.01 eV to phonons, so the emission peaks at 2.23 eV. Of that relaxation, 0.22 eV is the correction for the cell's size, mostly for the ions' polarisation beyond it. The motion and its forces are only those within the cell. Any error in HSE06's gap passes into these energies. So this capture's relaxation probably includes a step from one well to another, which one pair of parabolas doesn't describe, and no phonon energy, Huang–Rhys factor, barrier or width is given. This isn't the light of a transition within Pd's own d or f shells, which wasn't calculated. This hybrid's light, as it's calculated here, wasn't checked against measurement.", "Where Pd has a partly filled d or f shell, its levels are less sure, since its starting structures and spins come from semilocal functionals, and a hybrid too can misplace such a shell. The search stops at a charge of −4, though the defect may have room for more electrons. So a level may be missing where the Fermi level is high.", "The charge −3 is stable by only 0.06 eV, which is within this method's error, so it may not be stable at all. HSE06 often makes so wide a gap too narrow, by a few tenths of an eV or, in the widest, by over 2 eV, so levels may lie further from one edge or both than is given, and one just inside the true gap may be missed."], "on DD-RSH-CAM": ["Our DFT code then relaxed the perfect cell and 13 of the defect's structures in DD-RSH-CAM, on the same lattice. The perfect cell's atoms moved by up to 0.02 Å, which gained 0.04 eV, and the defect's structures were given the same moves beforehand. The valence-band top and the gap of 7.26 eV are DD-RSH-CAM's by our DFT code for the crystal's own cell, whose atoms were relaxed likewise, but on a k-mesh and with its symmetry kept. That widened the gap by 0.02 eV. DD-RSH-CAM's share of exact exchange falls from 100% at short range to 25% at long range, which is the inverse of the crystal's electronic permittivity, and is half way between at 0.3 Å.", "At each structure's end our DFT code searched for a lower electronic state, with the net spin free. The atoms were held in that search, so it can miss a state that is lower only once they have moved. For the states that count it found none more than 0.03 eV lower.", "At a charge of −3 the defect was also relaxed from the structure and spin that it first had in HSE06, which gave no clearly lower state that it holds tightly. At a charge of −4 the defect was also relaxed from the structure and spin that it first had in HSE06, which gave no clearly lower state that it holds tightly. At a charge of 0 the defect was also relaxed from this hybrid's state at a charge of −1, with a further hole put on another N nearby, which gave no clearly lower state with that hole trapped.", "With r²SCAN, VASP also relaxed the states that are stable or nearly so in a larger supercell, of 168 atoms whose images lie 13.4 Å apart, and corrected them likewise. That changed their energies by −0.08 eV at +2, −0.03 eV at +1, −0.04 eV at 0, −0.05 eV at −1, −0.07 eV at −2, +0.02 eV at −3 and −0.05 eV at −4. DD-RSH-CAM wasn't run in that cell, and its energies at those charges are given the same changes. Any other charge takes the change of the nearest one that was repeated.", "As the Fermi level rises through the gap, the defect's charge goes from +2 to +1, then 0, then −1, then −2, then −3, then −4. (+2/+1) lies 0.14 eV above the valence-band top and 7.12 eV below the conduction-band bottom. (+1/0) lies 1.14 eV above the valence-band top and 6.12 eV below the conduction-band bottom. (0/−1) lies 2.34 eV above the valence-band top and 4.92 eV below the conduction-band bottom. (−1/−2) lies 3.60 eV above the valence-band top and 3.66 eV below the conduction-band bottom. (−2/−3) lies 5.28 eV above the valence-band top and 1.98 eV below the conduction-band bottom. (−3/−4) lies 5.57 eV above the valence-band top and 1.69 eV below the conduction-band bottom.", "Counting from the valence-band top, the study from r²SCAN's energies, in HSE06's gap of 6.1 eV, has (+2/+1) at 0.24 eV; (+1/0) at 1.18 eV; (0/−1) at 2.22 eV; (−1/−2) at 3.48 eV; (−2/−3) at 4.54 eV; (−3/−4) at 4.70 eV. That puts (+2/+1) 5.89 eV, (+1/0) 4.96 eV, (0/−1) 3.91 eV, (−1/−2) 2.65 eV, (−2/−3) 1.59 eV and (−3/−4) 1.43 eV below HSE06's conduction-band bottom.", "At a charge of −2, with two unpaired electrons and 67% of the atoms' spin on one Pd, it has 4 N at 2.04 to 2.08 Å, where Si had 4 N at 1.74 Å. At a charge of −1, with three unpaired electrons and 54% of the atoms' spin on one Pd, it has 4 N at 1.97 to 2.06 Å, where Si had 4 N at 1.74 Å. At a charge of −3, with one unpaired electron and 78% of the atoms' spin on one Pd, it has 4 N at 2.05 to 2.21 Å, where Si had 4 N at 1.74 Å, and lies 0.4 Å off the site. At a charge of 0, with two unpaired electrons and 45% of the atoms' spin on one Pd, it has 4 N at 1.88 to 2.02 Å, where Si had 4 N at 1.74 Å, and lies 0.3 Å off the site. At a charge of −4, it has 4 N at 2.06 to 2.48 Å and 1 Si at 2.20 Å, where Si had 4 N at 1.74 Å, and lies 0.7 Å off the site, and one N atom has moved 1.1 Å away from the defect's site.", "The defect's own relaxation in DD-RSH-CAM gained 0.10 eV at +2, 0.06 eV at +1, 0.04 eV at 0, 0.03 eV at −1, 0.07 eV at −2, 0.46 eV at −3 and 0.18 eV at −4.", "At a charge of −1 the defect can capture an electron from the conduction-band bottom, which frees 3.66 eV. The atoms then move, by 3.0 amu^½ Å in mass-weighted distance, and give 0.82 eV to phonons, so the emission peaks at 2.84 eV. Of that relaxation, 0.27 eV is the correction for the cell's size, mostly for the ions' polarisation beyond it. The motion and its forces are only those within the cell. By the forces that set off that motion, the phonons' mean energy is 95 meV. That makes the band 0.66 eV wide at half its height in the cold, and 0.68 eV at 300 K. The two states' parabolas cross 2.4 eV up, which is the classical barrier to capture without light. Any error in DD-RSH-CAM's gap passes into these energies. Stiff modes rule the phonons' mean energy, and far softer ones the atoms' motion, so that Huang–Rhys factor can't be trusted. This isn't the light of a transition within Pd's own d or f shells, which wasn't calculated. This hybrid's light, as it's calculated here, wasn't checked against measurement.", "Where Pd has a partly filled d or f shell, its levels are less sure, since its starting structures and spins come from semilocal functionals, and a hybrid too can misplace such a shell. That near the valence-band top, and at so high a charge, (+2/+1) may not lie in the gap at all, given the error of the correction for the cell's size. The search stops at a charge of −4, though the defect may have room for more electrons. So a level may be missing where the Fermi level is high.", "In the study in r²SCAN, the last hole at a charge of +2 is bound hardly more deeply, if at all, than one that traps itself in the perfect crystal, which gains perhaps 0.29 eV with its self-interaction avoided. So it may belong or pass to the host, and that charge may not be stable.", "The search can miss holes that are trapped on separate anions, and the hybrid was given a further start for them only where its notes say so, on one choice of atoms. So a state with several holes may lie lower than any here, by some tenths of an eV or more, which would move or add levels on the valence band's side.", "A further hole began with its spin parallel to the others. "]}, "run_times": ["HSE06 single point, with a search for lower states, in our DFT code, 2 runs (84 atoms): 182 to 1,460 s each on 8 vCPUs (AMD EPYC, Intel Xeon).", "HSE06 relaxation, with a search for lower states, in our DFT code, 14 runs (84 atoms): 106 to 1,506 s each on 8 vCPUs (AMD EPYC, Intel Xeon).", "HSE06 band edges of the host in our DFT code (28 atoms): 16 s on 16 vCPUs (AMD EPYC).", "HSE06 relaxation of the host's own cell in our DFT code (28 atoms): 45 s on 8 vCPUs (AMD EPYC).", "HSE06 band edges of the host in our DFT code (28 atoms): 135 s on 8 vCPUs (Intel Xeon).", "DD-RSH-CAM single point, with a search for lower states, in our DFT code, 2 runs (84 atoms): 237 to 1,517 s each on 8 vCPUs (AMD EPYC, Intel Xeon).", "DD-RSH-CAM relaxation, with a search for lower states, in our DFT code, 14 runs (84 atoms): 117 to 3,149 s each on 8 vCPUs (AMD EPYC, Intel Xeon).", "DD-RSH-CAM band edges of the host in our DFT code (28 atoms): 34 s on 16 vCPUs (AMD EPYC).", "DD-RSH-CAM relaxation of the host's own cell in our DFT code (28 atoms): 90 s on 8 vCPUs (AMD EPYC).", "DD-RSH-CAM band edges of the host in our DFT code (28 atoms): 92 s on 8 vCPUs (AMD EPYC).", "HSE06 single point of a reference in our DFT code, 2 runs (1 to 2 atoms): 13 to 34 s each on 8 vCPUs (AMD EPYC, Intel Xeon).", "r²SCAN single point, with a search for lower states, in our DFT code, 8 runs (84 atoms): 33 to 207 s each on 8 vCPUs (AMD EPYC, Intel Xeon).", "r²SCAN single point of a reference in our DFT code, 2 runs (1 to 2 atoms): 3 s each on 8 vCPUs (AMD EPYC).", "G₀W₀ of the host in our DFT code (28 atoms): 11 s on 16 vCPUs (AMD EPYC).", "G₀W₀ of a doped supercell in our DFT code, 2 runs (84 atoms): 97 to 179 s each on 16 vCPUs (Intel Xeon)."]}